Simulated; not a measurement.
{"formula": "RbGdBeS3", "space_group": "Cmcm", "property": "refractive index and optical absorption", "method": {"name": "r²SCAN+rVV10 by independent particles, moved to HSE06's gap, without excitons, local fields, phonons or spin–orbit coupling", "program": "dft", "known_error": "We have no test on magnets, and in our tests on 54 other crystals with direct gaps over 1.2 eV, it missed the refractive index measured below the gap by 3% on average."}, "notes": ["In a magnet one shift for all transitions is crude, and those within an ion's own shell, which colour many such crystals, are missing. r²SCAN+rVV10 misplaces the f levels of Gd, so the transitions from or to them are unreliable.", "The onsets share the error of HSE06's gap. In our tests on 150 semiconductors to which it gave 1 to 4 eV, HSE06 missed the measured gap by 0.3 eV on average, and was up to about 1 eV too narrow in ionic ones.", "The remaining notes are on the crystal's structure and ground state.", "The gap in r²SCAN+rVV10 is typically 20 to 30% too narrow, by our tests.", "r²SCAN+rVV10 can choose the wrong magnetic order, or give one to a crystal that really has none."], "values": {"refractive_index_at_long_wavelengths": 2.13, "electronic_permittivity": 4.55, "refractive_index_at_589_nm": 2.22, "refractive_index_at_589_nm_by_polarisation": {"along a": 2.26, "along b": 2.13, "along c": 2.27}, "birefringence_at_long_wavelengths": 0.116, "birefringence_at_589_nm": 0.139, "abbe_number": 18, "onset_of_direct_absorption_at_1_per_μm_eV": 3.66, "onset_above_band_gap_eV": 0.14, "onset_of_direct_absorption_at_10_per_μm_eV": 4.05, "direct_absorption_at_589_nm_per_μm": 0, "efficiency_of_an_ideal_solar_cell_0.5_μm_thick_by_direct_absorption_percent": 0.7}, "structure": {"cell": {"a": 3.909, "b": 14.403, "c": 10.495}, "sites": [["Rb", "4c", 0, 0.2626, 0.25], ["Gd", "4a", 0, 0, 0], ["Be", "4c", 0, 0.5436, 0.25], ["S", "4c", 0, 0.9512, 0.25], ["S", "8f", 0, 0.3809, 0.5812]], "relaxed_in": "r²SCAN+rVV10", "starting_structure": "a calculated one from the Open Quantum Materials Database"}, "ground_state": {"method": "r²SCAN+rVV10", "program": "dft", "energy_above_hull_meV_per_atom": 58, "magnetic_order": "antiferromagnetic"}, "notes_on_the_results": {"notes": ["Every transition is moved up by 0.57 eV, which makes the least direct gap 3.61 eV, as in HSE06. The band gap in HSE06 is 3.51 eV, and without phonons nothing is absorbed between the two.", "The transition across r²SCAN+rVV10's least direct gap is weak: its Kane energy 2|p|²/m is 0.71 eV, as a mean over polarisations (2.1 along a, 0.00 along b and 0.00 along c). That is summed over the 2 transitions within about 0.03 eV of the lowest. The first transition at that point whose mean Kane energy is 1 eV or more lies 0.68 eV higher.", "Some polarisation reaches 1 per μm at 3.61 eV, and at 4.00 eV all of them do, a spread of 0.38 eV. By axis, it is first reached at 3.61 eV along a, 4.00 eV along b and 3.78 eV along c.", "Up to 11 eV, the mean ε₂, smoothed by 0.1 eV, has peaks of 5.3 at 6.0 eV and 7.6 at 7.4 eV."]}, "run_times": {"this_property": ["HSE06 single point with band energies (24 atoms, 12 k-points, bands at 9 k-points, spin-polarised): 78 s on 16 vCPUs (Intel Xeon).", "r²SCAN+rVV10 single point with independent-particle optics (24 atoms, 72 k-points, 250 bands, k·p interpolation between the k-points, spin-polarised): 2.8 min on 16 vCPUs (Intel Xeon).", "r²SCAN+rVV10 single point with independent-particle optics (24 atoms, 72 k-points, 1 k-point for the optics, 96 empty bands, spin-polarised): 94 s on 16 vCPUs (Intel Xeon).", "Together these used 90 vCPU-minutes."]}}